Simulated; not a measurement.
{"formula": "CsKIn2Cl4", "space_group": "P2/m", "property": "refractive index and optical absorption", "method": {"name": "r²SCAN+rVV10 by independent particles, moved to HSE06's gap, without excitons, local fields, phonons or spin–orbit coupling", "program": "dft", "known_error": "In our tests on 54 crystals with direct gaps over 1.2 eV, it missed the refractive index measured below the gap by 3% on average, while Abbe numbers were about a quarter too high, and absorption near the edge was often only half the measured."}, "notes": ["The onsets share the error of HSE06's gap. In our tests on 31 oxides and halides of Zn, Cd, Ga, In, Ge, Sn or Sb, HSE06's gap was nearly always narrower than the measured one, by 0.55 eV on average.", "Coordinates of k are in the reciprocal axes of the conventional cell.", "The remaining notes are on the crystal's structure and ground state.", "The gap of a halide in r²SCAN+rVV10 is typically 25 to 35% too narrow, by our tests."], "structure": {"cell": {"a": 7.868, "b": 4.582, "c": 7.999, "beta": 109.57}, "sites": [["Cs", "1a", 0, 0, 0], ["K", "1f", 0, 0.5, 0.5], ["In", "1e", 0.5, 0.5, 0], ["In", "1g", 0.5, 0, 0.5], ["Cl", "2m", 0.2525, 0, 0.7378], ["Cl", "2n", 0.2626, 0.5, 0.2692]], "relaxed_in": "r²SCAN+rVV10", "starting_structure": "a calculated one from the Alexandria database"}, "values": {"refractive_index_at_long_wavelengths": 1.86, "electronic_permittivity": 3.45, "refractive_index_at_589_nm": 1.92, "birefringence_at_long_wavelengths": 0.005, "birefringence_at_589_nm": 0.004, "abbe_number": 18, "onset_of_direct_absorption_at_1_per_μm_eV": 3.66, "onset_above_band_gap_eV": 0.51, "onset_of_direct_absorption_at_10_per_μm_eV": 4.3, "direct_absorption_at_589_nm_per_μm": 0, "efficiency_of_an_ideal_solar_cell_0.5_μm_thick_by_direct_absorption_percent": 0.9}, "ground_state": {"method": "r²SCAN+rVV10", "program": "dft", "energy_above_hull_meV_per_atom": 125, "magnetic_order": "none"}, "notes_on_the_results": {"notes": ["Every transition is moved up by 0.61 eV, which makes the least direct gap 3.35 eV, as in HSE06. The band gap in HSE06 is 3.15 eV, and without phonons nothing is absorbed between the two.", "The transition across r²SCAN+rVV10's least direct gap, at the zone-boundary point k = (0.5, 0, 0), is weak: its Kane energy 2|p|²/m is 0.37 eV, as a mean over polarisations. The first transition at that point whose mean Kane energy is 1 eV or more lies 0.78 eV higher.", "Direct absorption that is under 1 per μm, but can still matter in a thick piece, begins at the least direct gap of 3.35 eV.", "Some polarisation reaches 1 per μm at 3.42 eV, and at 3.84 eV all of them do, a spread of 0.41 eV. The first polarisation lies perpendicular to the bc plane and the last along b, 90° apart.", "Up to 10 eV, the mean ε₂, smoothed by 0.1 eV, has peaks of 3.5 at 5.1 eV, 3.9 at 5.7 eV, 5.6 at 6.4 eV and 4.0 at 7.9 eV.", "Sunlight (AM1.5G) offers 1.2 mA/cm² above the band gap of 3.15 eV, of which a film 500 nm thick on a mirror, with no reflection at its front, absorbs 0.4 by direct transitions. With only the radiative loss of a perfect absorber with that gap, a film's efficiency would be 0.9%."]}, "run_times": {"this_property": ["HSE06 single point with band energies (8 atoms, 45 k-points, bands at 9 k-points): 19 s on 16 vCPUs (Intel Xeon).", "r²SCAN+rVV10 single point with independent-particle optics (8 atoms, 54 k-points, 83 bands, k·p interpolation between the k-points): 45 s on 4 vCPUs (Intel Xeon).", "r²SCAN+rVV10 single point with independent-particle optics (8 atoms, 54 k-points, 1 k-point for the optics, 20 empty bands): 34 s on 4 vCPUs (Intel Xeon).", "Together these used 10 vCPU-minutes."]}}